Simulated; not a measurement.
{"formula": "C13H12HgN8", "space_group": "P-1", "property": "effective masses", "method": {"name": "r²SCAN+rVV10 without spin–orbit coupling or phonons, as the bare bands' conductivity masses, averaged over each edge's carriers at 300 K", "program": "The DFT code and BoltzTraP2 26.3.1"}, "notes": ["A carrier's mass is the harmonic mean over directions.", "The distance to the next band is the least at one k-point, among the states within 0.1 eV of the edge.", "A density-of-states mass gives the effective density of states at 300 K, and can lie under the conductivity mass where a band isn't parabolic.", "Spin–orbit coupling on its heavy atoms can change the masses markedly.", "Coordinates of k are in the reciprocal axes of the conventional cell.", "The remaining notes are on the crystal's structure and ground state.", "r²SCAN makes azides too stable beside N₂. So an azide can seem stable though the real one would release energy by giving off N₂."], "caution": "The crystal's structure or ground state is in some doubt; see the notes after the results.", "values": {"electron_mass_mₑ": 8.5, "electron_masses_by_direction_mₑ": {"at 15° from [01−1]": 3.6, "at 18° from a": 21, "at 21° from [1−1−1]": 35}, "electron_density_of_states_mass_mₑ": 9.1, "effective_density_of_conduction_states_at_300_K_per_cm3": 6.9e+20, "conduction_bottom_at": "zone-boundary point k = (0.5, 0.5, 0.5)", "distance_to_the_next_conduction_band_eV": 0.0, "hole_mass_mₑ": 16, "hole_masses_by_direction_mₑ": {"at 18° from [110]": 9.6, "at 11° from [1−10]": 18, "at 10° from the normal to the ab plane": 41}, "hole_density_of_states_mass_mₑ": 11, "effective_density_of_valence_states_at_300_K_per_cm3": 9.3e+20, "valence_top_at": "near k = (−0.14, 0.44, 0.01)", "distance_to_the_next_valence_band_eV": 0.0}, "structure": {"cell": {"a": 6.55, "b": 10.319, "c": 11.632, "alpha": 70.42, "beta": 69.34, "gamma": 75.16}, "sites": [["Hg", "2i", 0.2124, 0.1111, 0.4834], ["C", "2i", 0.1816, 0.3984, 0.218], ["C", "2i", 0.196, 0.4765, 0.0935], ["C", "2i", 0.2026, 0.0755, 0.7664], ["C", "2i", 0.219, 0.4519, 0.303], ["C", "2i", 0.231, 0.1075, 0.8659], ["C", "2i", 0.2419, 0.2987, 0.6351], ["C", "2i", 0.2467, 0.3982, 0.5111], ["C", "2i", 0.2465, 0.6114, 0.0496], ["C", "2i", 0.2678, 0.2408, 0.847], ["C", "2i", 0.2736, 0.3378, 0.7304], ["C", "2i", 0.2584, 0.6965, 0.9157], ["C", "2i", 0.2661, 0.5884, 0.2605], ["C", "2i", 0.28, 0.6656, 0.1357], ["N", "2i", 0.1655, 0.0053, 0.3652], ["N", "2i", 0.2242, 0.048, 0.2509], ["N", "2i", 0.2084, 0.3637, 0.4255], ["N", "2i", 0.208, 0.1692, 0.6544], ["N", "2i", 0.2764, 0.0836, 0.1408], ["N", "2i", 0.2787, 0.6887, 0.5613], ["N", "2i", 0.326, 0.778, 0.5822], ["N", "2i", 0.3754, 0.8686, 0.6039], ["H", "2i", 0.0973, 0.7592, 0.9104], ["H", "2i", 0.1403, 0.2943, 0.2513], ["H", "2i", 0.1691, 0.4319, 0.0288], ["H", "2i", 0.1795, 0.9726, 0.7737], ["H", "2i", 0.227, 0.0295, 0.956], ["H", "2i", 0.2827, 0.5002, 0.4987], ["H", "2i", 0.2917, 0.2672, 0.9234], ["H", "2i", 0.2984, 0.4439, 0.7111], ["H", "2i", 0.2897, 0.6353, 0.3247], ["H", "2i", 0.305, 0.6309, 0.851], ["H", "2i", 0.3167, 0.7711, 0.104], ["H", "2i", 0.3781, 0.7679, 0.8801]], "relaxed_in": "r²SCAN+rVV10", "starting_structure": "a measured one from the Crystallography Open Database"}, "ground_state": {"method": "r²SCAN+rVV10", "program": "dft", "energy_above_hull_meV_per_atom": 318, "magnetic_order": "none"}, "notes_on_the_results": {"notes": ["The remaining notes are on the crystal's structure and ground state.", "Its volume ends 5% smaller than in the measured structure from which it began. The calculation leaves out thermal and zero-point expansion.", "In our tests on crystals of molecules, so narrow a gap in r²SCAN+rVV10 was typically 25 to 40% narrower than HSE06's, which may itself be too narrow."], "on_the_method": {"known_error": "We have no test on crystals of molecules or on bands as narrow as its electrons' and holes', whose masses depend strongly on the functional, and whose real carriers often hop as small polarons."}}, "run_times": {"this_property": ["r²SCAN+rVV10 single point with band energies, 6 runs (68 atoms, 18 k-points): from 12 s (bands at 35 k-points) to 73 s (bands at 302 k-points) on 16 vCPUs, summing to 3.3 min.", "BoltzTraP2, band interpolation and Boltzmann transport (68 atoms, 7 bands, 347 irreducible k-points): 3 s on 4 vCPUs (Intel Xeon).", "Together these used 53 vCPU-minutes."]}}